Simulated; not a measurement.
{"formula": "NpAm2O6", "space_group": "P-3m1", "property": "electric field gradients and quadrupole couplings", "method": {"name": "r²SCAN+U (U = 1 eV on Np)", "program": "dft", "known_error": "In our tests on 74 crystals, none a known magnet or with a U, 83 quadrupole couplings lay typically 10% from the measured ones, but small ones can be far off, and in four salts with nearly degenerate d orbitals Fe's Mössbauer splittings were mostly 1.6 to 3 times too large."}, "notes": ["The gradients are for atoms at rest. Vzz is the tensor's principal value of largest size. A coupling is the size of eQVzz/h, for the isotope's tabulated quadrupole moment Q (Stone, IAEA, INDC(NDS)-0833, 2021). A site's number counts its element's sites in the structure's order.", "Spin–orbit coupling is left out, which can move the gradients at and beside Np and Am. In our tests it moved some heavy elements' by next to nothing, and Bi's in Bi₂Se₃ by over half.", "The gradients are those of the magnetic state, whose order, uneven filling of the orbitals or slight distortion can give a site a gradient or an asymmetry that the structure's symmetry forbids. Where it makes a site's atoms differ, the largest is given. An NQR line leaves out the hyperfine field of that order, which would split it.", "The remaining notes are on the crystal's structure and ground state.", "Nearly all the compounds of Am from which the hull is built are copies of like elements' compounds, so a missing competing phase is likelier than usual.", "A partly filled 5f shell has several states in r²SCAN, and a calculation can end in one that is up to 0.1 eV per atom above the lowest, with another gap and another ranking of the magnetic orders. In our tests against measurement, r²SCAN bound trivalent americium too weakly, by about 0.8 eV for each Am atom, and tetravalent by 0.4. So it can make americium divalent where it really isn't.", "The ground state's moments on neptunium and americium are the spins alone, without the orbital moments that spin–orbit coupling brings. The real moments on neptunium and americium, and their order, may be quite different, or they may vanish.", "r²SCAN+U can choose the wrong magnetic order, or give one to a crystal that really has none."], "caution": "The crystal's structure or ground state is in some doubt; see the notes after the results.", "values": {"sites": {"Np": {"Vzz_1e21_V_per_m2": null}, "Am": {"Vzz_1e21_V_per_m2": null}, "O1": {"Vzz_1e21_V_per_m2": -1.15, "asymmetry": 0.0, "Vzz_axis": "along c (towards a neighbouring Np)", "isotope": "17O", "quadrupole_coupling_size_MHz": 0.713, "highest_NQR_line_MHz": 0.214}, "O2": {"Vzz_1e21_V_per_m2": 0.92, "asymmetry": 0.0, "Vzz_axis": "along c (towards a neighbouring Am)", "isotope": "17O", "quadrupole_coupling_size_MHz": 0.568, "highest_NQR_line_MHz": 0.17}, "O3": {"Vzz_1e21_V_per_m2": 0.21, "asymmetry": 0.0, "Vzz_axis": "along c (towards a neighbouring Am)", "isotope": "17O", "quadrupole_coupling_size_MHz": 0.13, "highest_NQR_line_MHz": 0.039}}}, "structure": {"cell": {"a": 3.815, "c": 9.355}, "sites": [["Np", "1a", 0, 0, 0], ["Am", "2d", "1/3", "2/3", 0.3343], ["O", "2c", 0, 0, 0.2478], ["O", "2d", "1/3", "2/3", 0.08], ["O", "2d", "1/3", "2/3", 0.5829]], "relaxed_in": "r²SCAN+U (U = 1 eV on Np)", "starting_structure": "a guess, made by putting other elements into another crystal's structure, with its cell estimated from like compounds, by learned potentials and a fit to DFT's volumes"}, "ground_state": {"method": "r²SCAN+U", "program": "dft", "energy_above_hull_meV_per_atom": 7, "magnetic_order": "ferromagnetic"}, "notes_on_the_results": {"notes": ["In 10²¹ V/m², Vzz comes out as −0.49 (asymmetry 0.00) at Np and +2.29 (asymmetry 0.00) at Am. That isn't given as a value, since the f shell may be partly filled, and this calculation can't be relied on for which of its orbitals are filled.", "By Löwdin's projections, O1's p orbital along the axis of Vzz holds 1.61 electrons, and the two across it 1.59 each on average; O2's p orbital along the axis of Vzz holds 1.60 electrons, and the two across it 1.61 each on average; O3's p orbital along the axis of Vzz holds 1.59 electrons, and the two across it 1.60 each on average. These counts move charge from anions to cations, so they compare only between sites with like neighbours, and to about 0.03 electron. In our tests an imbalance of under 0.2 electron followed the gradient poorly.", "The remaining notes are on the crystal's structure and ground state.", "The electrons with a U may settle in several states, and this is the lowest that a search found in this cell.", "r²SCAN puts the filled 5f levels of americium too high and the empty ones too low, which can close a gap, and then makes its magnetic order unreliable. Such salts are usually insulators, so the real crystal may well have a gap."]}, "run_times": {"this_property": ["r²SCAN+U single point with electric field gradients, 2 runs (9 atoms, spin-polarised): 54 s (2,023 k-points) and 2.0 min (3,087 k-points) on 16 vCPUs.", "r²SCAN+U single point (9 atoms, 882 k-points, spin-polarised): 35 s on 16 vCPUs (AMD EPYC).", "Together these used 56 vCPU-minutes."]}}